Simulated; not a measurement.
{"formula": "C5H13NO", "space_group": "P2_1/c", "property": "Bader charges", "method": {"name": "r²SCAN+rVV10, with Bader's analysis of the density", "program": "our DFT code", "known_error": "In our tests on over 100 crystals, our DFT code's and VASP's mean charges of an element differed by 0.01 e in the median, and by about 0.3 e at most, in perchlorates, where our DFT code's match a calculation with all the electrons."}, "notes": ["Sites are numbered by element in the order of the structure's list, and are given only where an element's atoms differ by 0.05 e or more.", "A Bader charge is not an oxidation state: in a salt it's usually smaller, and in an alloy it also counts how the atoms share the space.", "Our own script averages the atoms' charges, and gives any maximum of the density on a bond between two like atoms of a non-metal or metalloid to those atoms.", "The remaining notes are on the crystal's structure and ground state.", "In a crystal of molecules, the gap in r²SCAN+rVV10 was typically 35 to 45% narrower than by G₀W₀ in our tests."], "caution": "The crystal's structure or ground state is in some doubt; see the notes after the results.", "structure": {"cell": {"a": 12.537, "b": 4.41, "c": 10.895, "beta": 100.79}, "sites": [["C", "4e", 0.0974, 0.1138, 0.4108], ["C", "4e", 0.1384, 0.1296, 0.2847], ["C", "4e", 0.1939, 0.5023, 0.0076], ["C", "4e", 0.2579, 0.0317, 0.3142], ["C", "4e", 0.266, 0.6682, 0.9302], ["H", "4e", 0.029, 0.5425, 0.9029], ["H", "4e", 0.0684, 0.1666, 0.9377], ["H", "4e", 0.0913, 0.5255, 0.7171], ["H", "4e", 0.1284, 0.1449, 0.7429], ["H", "4e", 0.1693, 0.6479, 0.0785], ["H", "4e", 0.2405, 0.1863, 0.5567], ["H", "4e", 0.2291, 0.6122, 0.4015], ["H", "4e", 0.2847, 0.5859, 0.7371], ["H", "4e", 0.312, 0.2274, 0.3375], ["H", "4e", 0.3845, 0.6047, 0.5546], ["H", "4e", 0.4078, 0.5349, 0.0409], ["H", "4e", 0.4613, 0.7139, 0.3828], ["H", "4e", 0.495, 0.1319, 0.7304], ["O", "4e", 0.4854, 0.1896, 0.1749], ["N", "4e", 0.3783, 0.723, 0.9914]], "relaxed_in": "r²SCAN+rVV10", "starting_structure": "a measured one from the Crystallography Open Database"}, "values": {"mean_charges_e": {"C": 0.08, "H": 0.16, "O": -1.29, "N": -1.16}, "charges_of_unlike_sites_e": {"C1": 0.0, "C2": 0.0, "C3": 0.0, "C4": 0.0, "C5": 0.4, "H1": 0.0, "H2": -0.01, "H3": -0.01, "H4": 0.0, "H5": 0.0, "H6": 0.0, "H7": 0.0, "H8": 0.01, "H9": 0.0, "H10": 0.42, "H11": 0.4, "H12": 0.62, "H13": 0.63}, "mean_basin_volumes_Å3": {"C": 8.2, "H": 5.6, "O": 19.0, "N": 15.1}}, "ground_state": {"method": "r²SCAN+rVV10", "program": "our DFT code", "energy_above_hull_meV_per_atom": 62, "magnetic_order": "none"}, "notes_on_the_results": {"notes": ["The remaining notes are on the crystal's structure and ground state.", "Its volume ends 10% smaller and its cell's b ends 6% shorter than in the measured structure from which it began. The calculation leaves out thermal and zero-point expansion.", "Learned potentials relaxed some other structures of this formula and put them higher, and DFT didn't calculate them, so one may still be lower."]}, "run_times": {"this_property": ["Our DFT code, r²SCAN+rVV10 single point with Bader charges (80 atoms, 72 k-points): 37 s on 16 vCPUs (Intel Xeon)."]}}